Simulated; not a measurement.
{"formula": "AlTaO4", "space_group": "Pnc2", "property": "band gap under pressure", "method": {"name": "r²SCAN, from cells of slightly less and more volume with the shape and atoms relaxed, at 0 K", "program": "dft", "known_error": "In our tests of r²SCAN on nine mostly stiff crystals without moments, the gap's dE/d ln V was on average 1.0 eV from the measured one and its dE/dP 7 meV per GPa, though a soft crystal's error per GPa can be many times that."}, "notes": ["The slopes leave out spin–orbit coupling, which can change them.", "The remaining notes are on the crystal's structure and ground state.", "In a wide-gap oxide of Ti, V, Nb, Ta, Mo or W, the gap in r²SCAN is typically 0 to 15% below the measured edge of absorption, by our tests."], "caution": "Some of these results are doubtful; see the notes after them.", "values": {"gap_slope_with_pressure_meV_per_GPa": null, "gap_slope_with_log_volume_eV": null, "least_direct_gap_slope_with_log_volume_eV": -3.88, "hydrostatic_bulk_modulus_GPa": 221}, "structure": {"cell": {"a": 4.836, "b": 4.583, "c": 5.467}, "sites": [["Al", "2a", 0, 0, 0], ["Ta", "2b", 0.5, 0, 0.3481], ["O", "4c", 0.1715, 0.2343, 0.271], ["O", "4c", 0.3202, 0.7166, 0.5442]], "relaxed_in": "r²SCAN", "starting_structure": "a calculated one from the Alexandria database"}, "ground_state": {"method": "r²SCAN", "program": "dft", "energy_above_hull_meV_per_atom": 40, "band_gap_eV": 4.15, "band_gap_with_spin_orbit_eV": 4.05, "magnetic_order": "none"}, "notes_on_the_results": {"notes": ["With 2% less and more volume (steps of 0.02 in ln V), and the shape and atoms relaxed, the pressure changes by +4.57 and −4.29 GPa, which is a bulk modulus of 221 GPa. Each 1% of volume changes a by 0.33%, b by 0.22% and c by 0.46%.", "The r²SCAN gap changes by +54 meV when squeezed and by −70 meV when stretched. Those make no single slope. The squeezed side alone gives a dE/d ln V of −2.71 eV and the stretched side −3.51, and neither counts as a result.", "The least direct gap changes by +84 meV when squeezed and by −71 meV when stretched, so its dE/d ln V is −3.88 eV and its dE/dP is 17.5 meV per GPa.", "The remaining notes are on the crystal's structure and ground state.", "The crystal lies 40 meV per atom above another structure of this formula, a measured one (COD 9004254) in space group Pbcn."]}, "run_times": {"this_property": ["r²SCAN relaxation in a fixed cell, 6 runs (12 atoms, 300 k-points): from 8 s (1 step) to 18 s (4 steps) on 16 vCPUs (AMD EPYC), summing to 69 s.", "r²SCAN single point with band energies, 3 runs (12 atoms, bands at 69 k-points): from 15 s to 17 s (both of those: 96 k-points) on 4 vCPUs (AMD EPYC), summing to 47 s.", "Together these used 22 vCPU-minutes."]}}